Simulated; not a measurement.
{"formula": "ScPO4", "space_group": "I4_1/amd", "property": "relaxed structure and ground state", "method": {"name": "LAK", "program": "VASP 6.6.1", "in_general": "The crystal is relaxed with density functional theory in VASP, a plane-wave PAW code, using LAK, a meta-GGA functional, with spin. DFT starts from a learned potential's guess (PET-MAD or PET-OMat) where that lies near the starting structure, and from the starting structure too where the guess goes far. A few collinear magnetic orders are tried wherever a moment survives, and the relaxation keeps the starting symmetry unless such an order lowers it. All this is at 0 K, for perfectly ordered crystals, without zero-point energy, spin–orbit coupling, a Hubbard U or long-range dispersion forces. VASP gives the energies, forces and stresses, and our own optimiser moves the atoms and the cell, with the stress corrected for the finite cutoff."}, "values": {"volume_Å3_per_atom": 10.61, "density_g_per_cm3": 3.65, "formation_energy_eV_per_atom": -3.183, "band_gap_eV": 5.19, "least_direct_gap_eV": 5.4, "magnetic_order": "none"}, "structure": {"origin_choice": 2, "cell": {"a": 6.617, "c": 5.813}, "sites": [["Sc", "4a", 0, 0.75, 0.125], ["P", "4b", 0, 0.25, 0.375], ["O", "16h", 0, 0.0707, 0.2071]], "relaxed_in": "LAK", "starting_structure": "a measured one from the Crystallography Open Database", "before_relaxation": {"space_group": "I4_1/amd", "origin_choice": 2, "cell": {"a": 6.589, "c": 5.806}, "sites": [["Sc", "4a", 0, 0.75, 0.125], ["P", "4b", 0, 0.25, 0.375], ["O", "16h", 0, 0.07, 0.2067]]}}, "measured": ["Measured at an unlisted temperature: a = 6.589 Å and c = 5.806 Å (Bernhard et al., American Mineralogist 83, 625, 1998; COD 9001949). The relaxed volume is 1.0% larger. In the measured cell, the relaxed fractional coordinates put every atom within 0.01 Å of its measured place."], "notes_on_the_results": {"notes": ["Relaxed ScPO₄: space group I4_1/amd, 12 atoms in the primitive cell, 10.61 Å³ per atom, 3.65 g/cm³", "Neighbours: Sc has 8 O (4 at 2.17 and 4 at 2.27 Å) [distorted ScO₈ triangular dodecahedron]. P has 4 O at 1.54 Å. O has 1 P at 1.54 Å and 2 Sc at 2.17 and 2.27 Å. The shortest Sc–Sc distance is 3.61 Å.", "Formation energy: −3.183 eV per atom, from hcp Sc (space group P6_3/mmc, ferromagnetic in LAK, unlike the real metal), black P (space group Cmce; measured enthalpies usually start from red P or else from white P, which lies higher) and O₂ molecules.", "Magnetism: no moments survive from a start with parallel spins.", "Band gap (LAK): 5.19 eV, indirect, from Γ to a point near k = (0.44, 0.44, 0). The least direct gap is 5.40 eV, at Γ. Here k is in the reciprocal axes of the conventional cell."]}, "run_times": {"this_calculation": ["VASP, LAK single point, 2 runs (12 atoms): 2.1 min (45 k-points, spin-polarised, light settings) and 2.2 min (192 k-points) on 4 vCPUs (AMD EPYC).", "The learned potential PET-OMat, finite-difference Hessian to precondition DFT's relaxation (12 atoms): 9 s on 4 vCPUs (Intel Xeon).", "VASP, LAK relaxation (12 atoms, 45 k-points, 3 steps): 3.0 min on 4 vCPUs (AMD EPYC).", "VASP, LAK single point with band energies (12 atoms, 4×4×4 k-mesh, bands at 118 k-points): 8.5 min on 4 vCPUs (AMD EPYC).", "Together these used 64 vCPU-minutes."]}}